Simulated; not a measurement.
{"formula": "C10H10FeN12O2", "space_group": "P2_1/c", "property": "band gap", "method": {"name": "HSE06, without phonons or spin–orbit coupling, but for the values that name the coupling", "program": "dft", "known_error": ""}, "notes": ["If this gap lies between the filled and the empty d levels of Fe, HSE06 may overstate it, since in pyrite it sets such levels over 1 eV farther apart than GW does (Zhang and Jiang, 2021, Front. Chem. 9, 747972)."], "structure": {"cell": {"a": 6.119, "b": 10.773, "c": 10.415, "beta": 108.8}, "sites": [["Fe", "2a", 0, 0, 0], ["C", "4e", 0.0491, 0.2474, 0.57], ["C", "4e", 0.1162, 0.7027, 0.3729], ["C", "4e", 0.1251, 0.1254, 0.5828], ["C", "4e", 0.2742, 0.2101, 0.9382], ["C", "4e", 0.3486, 0.1671, 0.4523], ["O", "4e", 0.2401, 0.5254, 0.6782], ["N", "4e", 0.1243, 0.1678, -0.0025], ["N", "4e", 0.1813, 0.5846, 0.4012], ["N", "4e", 0.2228, 0.7466, 0.7928], ["N", "4e", 0.2758, 0.0841, 0.525], ["N", "4e", 0.334, 0.5629, 0.3362], ["N", "4e", 0.3574, 0.664, 0.2714], ["H", "4e", 0.0591, 0.0601, 0.6406], ["H", "4e", 0.2366, 0.6078, 0.7222], ["H", "4e", 0.3358, 0.1442, 0.8794], ["H", "4e", 0.396, 0.5121, 0.6744], ["H", "4e", 0.4697, 0.1354, 0.403]], "relaxed_in": "r²SCAN+rVV10", "starting_structure": "a measured one from the Crystallography Open Database"}, "values": {"band_gap_eV": 2.63, "gap_type": "direct", "valence_top_at": "Γ", "conduction_bottom_at": "Γ", "least_direct_gap_eV": 2.63, "band_gap_with_spin_orbit_eV": 2.62}, "ground_state": {"method": "r²SCAN+rVV10", "program": "dft", "energy_above_hull_meV_per_atom": 255, "band_gap_eV": 1.2, "magnetic_order": "none"}, "notes_on_the_results": {"notes": ["The gap with spin–orbit coupling is HSE06's, less the 0.01 eV that the coupling takes from the gap in r²SCAN on this structure.", "The remaining notes are on the crystal's structure and ground state.", "Its volume ends 10% smaller and its cell's b ends 6% shorter than in the measured structure from which it began. The calculation leaves out thermal and zero-point expansion."]}, "run_times": {"this_property": ["HSE06 single point with band energies (70 atoms, 24 k-points, bands at 4 k-points): 79 s on 32 vCPUs (Intel Xeon).", "r²SCAN single point, 2 runs (70 atoms): 22 s (20 k-points) and 53 s (60 k-points) on 16 vCPUs (Intel Xeon).", "r²SCAN single point with band energies, 2 runs (70 atoms, 20 k-points): 20 s (bands at 11 k-points) and 41 s (bands at 57 k-points) on 16 vCPUs (Intel Xeon).", "r²SCAN+SOC single point with band energies (70 atoms, 20 k-points, with a search for the band edges over many further k-points): 71 s on 16 vCPUs (Intel Xeon).", "Together these used 97 vCPU-minutes.", "Of these, the runs added for a study of the band edges with spin–orbit coupling (methods run: r²SCAN, r²SCAN+SOC) used 55 vCPU-minutes.", "A calculation may also rest on runs that weren't added for it."]}}